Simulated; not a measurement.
{"formula": "MgCoNi", "space_group": "Imma", "property": "relaxed structure and formation energy", "method": {"name": "r²SCAN", "program": "dft", "known_error": "On magnetic metals in our tests, it missed measured formation enthalpies by 0.08 eV per atom and volumes by 2% on average. Its competing phases and elements may have used any of our builds. Put on one zero, their energies agreed within 0.13 meV per atom in nine of ten, but about one magnetic run in fifty ended in another state."}, "notes": ["A learned potential took the relaxation's first steps, and DFT finished it. No distortion of lower symmetry was looked for, except any that an order of spins or orbitals brings, so the crystal may be unstable against one.", "The hull is built from a list of measured and predicted phases of these elements, in the same method. Most of those were relaxed by a learned potential and then loosely by DFT, which in a few left the potential's cell as it was.", "In our tests the cohesive energies of 22 transition metals missed by 0.4 eV per atom on average, and a compound carries its elements' errors in proportion.", "The states at the Fermi level are averaged over about 0.1 eV.", "The formation energy is relative to hcp Mg, ferromagnetic fcc Co (lower in r²SCAN than its usual form) and ferromagnetic fcc Ni.", "r²SCAN puts the magnetic metals Cr, Fe and Co too low in energy beside many of their compounds, so one that has been made can seem unstable, most of all where that element is among its competing phases. In our tests, the formation energies of CoSb, Co₂P, Zr₂Co, HfCo₂, FeGe, FeSi and Cr₃Si lay about 0.1 to 0.2 eV per atom above measured ones, but those of Pt's alloys with Cr or Fe (CrPt₃, FePt, FePt₃ and Fe₃Pt) lay about as far below.", "r²SCAN can give a metal moments that are too large, or that the real one lacks, and can choose the wrong order."], "structure": {"cell": {"a": 4.65, "b": 4.962, "c": 6.856}, "sites": [["Mg", "4e", 0, 0.25, 0.6242], ["Co", "4c", 0.25, 0.25, 0.25], ["Ni", "4a", 0, 0, 0]], "relaxed_in": "r²SCAN", "before_relaxation": {"source": "a calculated one from the Alexandria database", "space_group": "Imma", "cell": {"a": 4.695, "b": 4.898, "c": 6.946}, "sites": [["Mg", "4e", 0, 0.25, 0.6237], ["Co", "4c", 0.25, 0.25, 0.25], ["Ni", "4a", 0, 0, 0]]}}, "values": {"formation_energy_eV_per_atom": -0.066, "energy_above_hull_meV_per_atom": 31, "cohesive_energy_eV_per_atom": 3.76, "band_gap_eV": 0.0, "states_at_fermi_level_per_eV_per_atom": 0.52, "unenhanced_sommerfeld_coefficient_mJ_per_K2_per_mol_of_atoms": 1.22, "density_g_per_cm3": 5.96, "volume_Å3_per_atom": 13.18, "magnetic_order": "ferromagnetic", "kind_of_order_is_decided_in_this_method": true, "net_moment_μB_per_formula_unit": 2.08, "dimensions_of_bonding": 3, "is_polar": false, "nearest_neighbours_Å": {"Co–Co": 2.33, "Co–Ni": 2.41, "Mg–Ni": 2.77}, "neighbours": {"Mg": "6 Ni (4 at 2.77 and 2 at 2.86 Å), 6 Co (2 at 2.82 and 4 at 2.87 Å) and 4 Mg (2 at 2.89 and 2 at 3.01 Å)", "Co": "2 Co at 2.33 Å, 4 Ni at 2.41 Å and 6 Mg (2 at 2.82 and 4 at 2.87 Å) [icosahedron]", "Ni": "4 Co at 2.41 Å, 2 Ni at 2.48 Å and 6 Mg (4 at 2.77 and 2 at 2.86 Å) [icosahedron]"}, "lowest_mixture_of_other_formulas": [{"formula": "Mg2Ni", "space_group": "P6_222", "share_of_atoms": 0.333, "formation_energy_eV_per_atom": -0.123, "structure_is_from": "the Materials Project"}, {"formula": "MgNi2", "space_group": "P6_3/mmc", "share_of_atoms": 0.333, "formation_energy_eV_per_atom": -0.167, "structure_is_from": "the Materials Project"}, {"formula": "Co", "share_of_atoms": 0.333}], "energy_above_that_mixture_meV_per_atom": 31}, "notes_on_the_results": {"notes": ["Another structure of this formula, one from the Materials Project in space group Amm2, lies 3 meV per atom below the crystal, which counts as a tie, and has nearly the same volume."]}, "run_times": {"relaxation_and_ground_state": ["The learned potential PET-OMat, first guess at the structure, which DFT may not use (6 atoms): 8 s on 4 vCPUs (Intel Xeon).", "r²SCAN single point, 10 runs: from 4 s (6 atoms, 384 k-points, light settings) to 39 s (6 atoms, 1,152 k-points, spin-polarised) on 4 vCPUs (AMD EPYC), summing to 2.8 min.", "r²SCAN single point, 9 runs (spin-polarised): from 11 s to 42 s (both of those: 24 atoms, 128 k-points, light settings) on 16 vCPUs, summing to 3.9 min.", "r²SCAN relaxation, 6 runs (spin-polarised): from 8 s (6 atoms, 8×8×8 k-mesh, 5 steps) to 64 s (12 atoms, 576 k-points, 6 steps) on 16 vCPUs (AMD EPYC), summing to 2.7 min.", "r²SCAN single point with band energies (6 atoms, 1,152 k-points, bands at 433 k-points, spin-polarised): 17 s on 16 vCPUs (AMD EPYC).", "Together these used 2.0 vCPU-hours."]}}